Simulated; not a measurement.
{"series": "CH3C(C)OH*, on the clean faces of conductors", "what_changes": "the face", "about": "These values are gathered from the members' own records, and the series may have further members that aren't given here. A pair of members is compared in the methods that have both. The methods disagree on it if two put it in opposite orders, each by more than any stated margin, and it's otherwise too close to tell if one is within that margin. Signs are counted likewise. A percentage is null where the mean size is within the margin. Agreement between methods doesn't show that they're right.", "quantities": [{"quantity": "the energy of 3 CH4(g) + H2O(g) → CH3C(C)OH* + 5 H2(g), in eV", "methods_and_checks": ["Plane-wave PAW DFT. rev-vdW-DF2 made the structures and vibrations, from starts that learned potentials proposed, and r²SCAN+rVV10, optB88-vdW and RPBE are single points on those structures. optB88-vdW is close kin to rev-vdW-DF2, so their agreement shows little, and RPBE has no dispersion, so it binds large fragments too weakly. A star marks what is adsorbed. Each fragment is alone in its cell on a clean face, where a film that grows is crowded and rough. Energies are electronic, with no zero-point energy unless they say so. Against 9 binding energies of H, O and small molecules on Ru, Rh and Ir, derived from measurements, the mean absolute error was 0.33 eV (29% of the mean size) in rev-vdW-DF2, 0.49 (43%) in r²SCAN+rVV10, 0.33 (29%) in optB88-vdW and 0.29 (25%) in RPBE. In rev-vdW-DF2, all of them were too strong. RPBE's error is mostly that of NH₃ and two alkanes, which it binds too weakly or not at all. In rev-vdW-DF2, 7 differences between them of over 0.2 eV (0.61 on average) were 25% off, and 100% had the right sign. So rev-vdW-DF2 missed our pass mark (0.2 eV and 25%, with differences under 50% off and 85% right in sign). Trends between faces are barely tested. No measured case had a halogen, a precursor or a large ligand, or was on Mo or a compound."], "members": [{"member": "CsCl-type RuSi(110)", "rev-vdW-DF2": 3.1, "r²SCAN+rVV10": 3.47, "optB88-vdW": 3.09, "RPBE": 4.38}, {"member": "Cu(111)", "rev-vdW-DF2": 3.86, "r²SCAN+rVV10": 4.08, "optB88-vdW": 3.83, "RPBE": 4.94}, {"member": "Ir(100)", "rev-vdW-DF2": 1.94, "r²SCAN+rVV10": 2.13, "optB88-vdW": 2.01, "RPBE": 3.19}, {"member": "Ir(111)", "rev-vdW-DF2": 2.11, "r²SCAN+rVV10": 2.31, "optB88-vdW": 2.17, "RPBE": 3.39}, {"member": "Ir(211)", "rev-vdW-DF2": 2.12, "r²SCAN+rVV10": 2.33, "optB88-vdW": 2.15, "RPBE": 3.36}, {"member": "Rh(111)", "rev-vdW-DF2": 2.34, "r²SCAN+rVV10": 2.58, "optB88-vdW": 2.37, "RPBE": 3.62}, {"member": "Rh(211)", "rev-vdW-DF2": 2.33, "r²SCAN+rVV10": 2.51, "optB88-vdW": 2.43, "RPBE": 3.76}, {"member": "Ru(0001)", "rev-vdW-DF2": 2.15, "r²SCAN+rVV10": 2.42, "optB88-vdW": 2.18, "RPBE": 3.4}], "agreement": {"margin": 0.05, "all methods but RPBE": {"on_each_member's_sign": {"agree": 8, "disagree": 0}, "on_each_pair's_order": {"agree": 24, "disagree": 1, "too_close_to_tell": 3}}, "all methods": {"on_each_member's_sign": {"agree": 8, "disagree": 0}, "on_each_pair's_order": {"agree": 24, "disagree": 1, "too_close_to_tell": 3}}, "r²SCAN+rVV10 against rev-vdW-DF2": {"on_each_member's_sign": {"agree": 8, "disagree": 0}, "on_each_pair's_order": {"agree": 24, "disagree": 0, "too_close_to_tell": 4}, "mean_difference": 0.235, "mean_absolute_difference_as_percent_of_the_mean_size": 9.4, "mean_absolute_difference_in_changes_between_members_as_percent_of_their_mean_size": 9.7}, "optB88-vdW against rev-vdW-DF2": {"on_each_member's_sign": {"agree": 8, "disagree": 0}, "on_each_pair's_order": {"agree": 24, "disagree": 0, "too_close_to_tell": 4}, "mean_difference": 0.035, "mean_absolute_difference_as_percent_of_the_mean_size": 1.8, "mean_absolute_difference_in_changes_between_members_as_percent_of_their_mean_size": 7.3}, "RPBE against rev-vdW-DF2": {"on_each_member's_sign": {"agree": 8, "disagree": 0}, "on_each_pair's_order": {"agree": 24, "disagree": 0, "too_close_to_tell": 4}, "mean_difference": 1.26, "mean_absolute_difference_as_percent_of_the_mean_size": 50.6, "mean_absolute_difference_in_changes_between_members_as_percent_of_their_mean_size": 14.4}}}]}